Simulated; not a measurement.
{"formula": "SrAu6In2Al2", "space_group": "C2/m", "property": "optical response and colour of a metal", "method": {"name": "r²SCAN", "program": "dft", "known_error": "In our tests on 21 metals, its reflectance near 633 nm missed the measured one by 4 percentage points in the median, but by 19 to 28 in copper, TiN and AuAl₂, and in an earlier test by 38 in VN."}, "notes": ["The spectrum is that of independent particles, without local fields or spin–orbit coupling. The free electrons' damping isn't calculated, but taken as 0.1 eV. The transitions between bands are smeared by 0.1 eV, and their lifetimes, which would smooth peaks and dips, are left out.", "A reflectance is a flat surface's at normal incidence, and the colour is that of its mirror reflection in daylight. They and ε are means over polarisations. The film is free-standing and has that mean ε, and the sunlight is AM1.5G. The sphere is far smaller than the wavelength, and a value for a range is a mean over photon energy.", "r²SCAN puts the filled d bands of Au too high, so any transitions from them begin too low, in a true metal by some tenths of an eV.", "The lowest plasmon is taken as the first energy at which ε₁ rises through zero with an ε₂ under 2, or under 5 if that zero is sharp. The strongest peak of energy loss can lie far higher. Over 8 eV ε₁ often grazes zero, so the plasmon can be many eV wide, and another zero could have counted. Its energy hasn't been tested against measurement."], "caution": "The crystal's structure or ground state is in some doubt; see the notes after the results.", "structure": {"cell": {"a": 13.383, "b": 4.263, "c": 10.048, "beta": 128.4}, "sites": [["Sr", "2a", 0, 0, 0], ["Au", "4i", 0.3173, 0, 0.3562], ["Au", "4i", 0.336, 0, 0.6747], ["Au", "4i", 0.3945, 0, 0.1511], ["In", "4i", 0.057, 0, 0.3939], ["Al", "4i", 0.2288, 0, 0.8332]], "relaxed_in": "r²SCAN", "starting_structure": "a calculated one from the Alexandria database"}, "values": {"unscreened_plasma_energy_of_free_electrons_eV": 5.39, "least_unscreened_plasma_energy_over_polarisations_eV": 4.41, "polarisation_of_plasmon_and_onset": "in the direction in which the crystal conducts best", "lowest_plasmon_eV": 11.19, "interband_onset_eV": null, "reflectance_percent": {"450 nm": 66, "550 nm": 70, "633 nm": 71, "650 nm": 71}, "permittivity_at_633_nm": {"ε1": -15, "ε2": 20}, "interband_ε2": {"0.5 eV": 97, "0.75 eV": 65, "1 eV": 41, "1.25 eV": 37, "1.5 eV": 29, "2 eV": 19, "3 eV": 8.6, "5 eV": 4.5}, "plasmonic_quality_−ε1/ε2_at_633_nm": 0.77, "colour_CIELAB": {"L*": 87, "a*": -1, "b*": 3, "C*": 3}, "sunlight_absorbed_by_an_opaque_piece_percent": 27, "daylight_through_a_10_nm_film_percent": 23, "width_of_hyperbolic_range_eV": 0.0, "absorption_of_a_small_sphere_in_water_um2_per_um3": {"400 to 700 nm": 16, "700 to 1350 nm": 3.4}, "mean_interband_ε2_from_800_to_2500_nm": 50}, "ground_state": {"method": "r²SCAN", "program": "dft", "energy_above_hull_meV_per_atom": 51, "magnetic_order": "none"}, "notes_on_the_results": {"notes": ["The free electrons' plasma energy is 5.39 eV (6.4 along b, 5.1 at 27° from a and 4.4 at 12° from c). The plasmon is given for light polarised in the direction in which the crystal conducts best. With the transitions between bands, the lowest plasmon lies at 11.19 eV, where that polarisation's ε₁ rises through zero and ε₂, with the free electrons' part, is 1.6.", "For light polarised in the direction in which the crystal conducts best, the ε₂ of the transitions between bands is already over 1 at 0.3 eV, the lowest energy that is looked at, so no onset is given. A clear window, in which it stays under 1 just above the plasmon, is looked for only where the plasmon lies under 5 eV.", "At 633 nm, depending on the polarisation, the reflectance runs from 67 to 74%, a contrast of 8 points by the unrounded values.", "The absorption of a small sphere of it in water has no strong, clear peak between 0.5 and 5 eV, but rises to 109 μm² per μm³ by 5 eV. The sphere's plasmon needs ε₁ near −3.5 and a small ε₂.", "From 7.27 eV to 8 eV, the highest that is looked at, ε₁ is negative for one polarisation and positive for another. But to count as hyperbolic it has to be larger in size than ε₂ in both, and no such range is 0.05 eV wide. Within that stretch it comes nearest at 7.68 eV, where ε is −0.68 + 2.7i at 25° from c and 0.15 + 2.9i at 63° from a.", "The remaining notes are on the crystal's structure and ground state.", "The crystal's relaxation moved far from the starting structure.", "The crystal's relaxation began in space group P-1 with 11 atoms in the primitive cell, and ended within 0.03 Å of the higher symmetry of space group C2/m."]}, "run_times": {"this_property": ["r²SCAN single point with independent-particle optics (11 atoms, 300 k-points, 151 bands, k·p interpolation between the k-points): 1.9 min on 16 vCPUs (Intel Xeon)."]}}